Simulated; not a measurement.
{"formula": "LuV0.75P0.25O4", "space_group": "I4_1/amd", "property": "random alloy", "of": {"alloy": "LuV1-xPxO4", "x": 0.25}, "method": {"name": "r²SCAN on a special quasirandom cell of 96 atoms, at 0 K and without the entropy of mixing; the gap is HSE06's without spin–orbit coupling, self-consistent on one k-point, plus what a dense mesh adds in the end members, and with degenerate band edges averaged", "program": "The DFT code, and icet 4.0 for the arrangement"}, "notes": ["In our tests two codes' mixing energies differed by up to 1.3 meV per atom, which here would be 0.04 eV in the interaction parameter.", "The cell holds only 4 P atoms, so it is a rough stand-in for a random alloy, above all for the bowing.", "The distances are means over each shared site's 4 nearest atoms."], "values": {"band_gap_eV": 4.61, "band_gap_with_spin_orbit_eV": 4.61, "gap_type": "direct", "valence_top_at": "Γ", "conduction_bottom_at": "Γ", "bowing_at_this_x_eV": 4.02, "end_members_gaps_in_this_structure_eV": {"LuVO4": 4.48, "LuPO4": 8.03}, "mixing_energy_meV_per_atom": 3.0, "interaction_parameter_eV_per_shared_site": 0.096, "formation_energy_eV_per_atom": -3.248, "density_g_per_cm3": 6.35, "volume_Å3_per_atom": 12.43, "volume_above_vegards_law_percent": 0.1, "mean_nearest_neighbour_distances_Å": {"V–O": 1.7, "P–O": 1.55}}, "structure": {"origin_choice": 2, "cell": {"a": 6.962, "c": 6.153}, "sites": [["Lu", "4a", 0, 0.75, 0.125], [{"V": 0.75, "P": 0.25}, "4b", 0, 0.25, 0.375], ["O", "16h", 0, 0.0657, 0.2028]], "relaxed_in": "r²SCAN", "starting_structure": "one between the relaxed LuVO4 and LuPO4, both begun in the structure of LuVO4, which is a measured one from the Crystallography Open Database"}, "ground_state": {"method": "r²SCAN", "program": "dft", "energy_above_hull_meV_per_atom": 3}, "notes_on_the_results": {"notes": ["The structure is the supercell's average, in LuVO4's symmetry, and the atoms lie up to 0.14 Å from its sites. A learned potential took the relaxation's first steps, and DFT finished it.", "The formation energy is relative to hcp Lu (ferromagnetic in r²SCAN, unlike the real metal; the moments lower that metal by about 25 meV per Lu atom), black P (measured enthalpies usually start from red P or else from white P, which lies higher), bcc V and O₂ molecules."], "on_the_method": {"known_error": "In our tests on 35 oxides of early transition metals to which it gave over 4 eV, HSE06's gap was always wider than the measured one, mostly an edge of absorption, by 1.0 eV on average."}}, "run_times": {"this_property": ["r²SCAN single point, 2 runs (12 atoms): 7 s (4×4×4 k-mesh, spin-polarised) and 7 s (256 k-points) on 4 vCPUs.", "r²SCAN relaxation (12 atoms, 4×4×4 k-mesh, 5 steps): 8 s on 4 vCPUs (AMD EPYC 9R45).", "r²SCAN single point with band energies, 2 runs (12 atoms, 4×4×4 k-mesh): 4 s (bands at 4 k-points) and 6 s (bands at 60 k-points) on 4 vCPUs (AMD EPYC).", "The learned potential PET-MAD, first guess at the structure, which DFT may not use (12 atoms): 13 s on 4 vCPUs (AMD EPYC).", "r²SCAN single point, 4 runs (12 atoms): from 6 s (4×4×4 k-mesh) to 10 s (256 k-points) on 4 vCPUs (AMD EPYC), summing to 31 s.", "r²SCAN relaxation (12 atoms, 4×4×4 k-mesh, 5 steps): 9 s on 4 vCPUs (AMD EPYC).", "r²SCAN relaxation (96 atoms, 2×2×2 k-mesh, 4 steps): 49 s on 16 vCPUs (AMD EPYC).", "r²SCAN single point with band energies, 4 runs (12 atoms): from 5 s (2×2×2 k-mesh, bands at 3 k-points) to 9 s (4×4×4 k-mesh, bands at 50 k-points) on 4 vCPUs (AMD EPYC), summing to 25 s.", "r²SCAN single point with band energies (96 atoms, 1 k-point, bands at 4 k-points): 22 s on 16 vCPUs (AMD EPYC).", "The learned potential PET-MAD, relaxations of the shaken end members, with the choice of their supercell (96 atoms): 52 s on 4 vCPUs (AMD EPYC).", "HSE06 single point with band energies, 4 runs (12 atoms, bands at 3 k-points): from 11 s (32 k-points) to 16 s (2×2×2 k-mesh) on 16 vCPUs (AMD EPYC), summing to 54 s.", "icet and the learned potential PET-MAD, search for a special quasirandom structure, and its relaxation to start DFT from (96 atoms): 28 s on 4 vCPUs (Intel Xeon).", "r²SCAN+SOC single point with band energies, 2 runs (12 atoms, 2×2×2 k-mesh, bands at 3 k-points): 8 to 11 s each on 4 vCPUs (AMD EPYC).", "HSE06 single point with unfolded bands (96 atoms, 1 k-point, bands at 3 k-points): 23 min on 16 vCPUs (AMD EPYC).", "Together these used 6.9 vCPU-hours.", "Its runs, timed or not, include those on its pure end members."]}}